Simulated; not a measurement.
{"reaction": "SeH(tBu) → SeH2 + Me2C=CH2", "what": "β-Hydride elimination from tBu in (tert-butyl)hydridoselenium, in the gas", "ligands": {"tBu": "tert-butyl"}, "about": "Each species is calculated as one uncharged molecule in vacuum, in its lowest form found, whatever its form in a real solid, liquid or vapour. Molecules are chosen to fill series, and some have never been made.", "series": ["β-Hydride elimination from tBu in MH(tBu), in the gas", "β-Hydride elimination from X in SeHX, in the gas"], "method": {"program": "The DFT code, in Gaussian basis sets, with all electrons and scalar relativity (X2C).", "structures": "Shapes, conformers and spins were searched with the learned potential OrbMol-v2. The lowest few of each spin were then relaxed in PBE0-D3(BJ), which also gave the harmonic vibrations. That used x2c-TZVPPall on C and H, and the energies' basis on other atoms.", "energies": "Single points on those structures, each with a search for lower electronic states, in x2c-TZVPPall (quadruple zeta from K on) with added diffuse functions, and with no counterpoise correction. Open shells are unrestricted, and so is a singlet where that lowers it. Each species has the spin that is lowest in ωB97M-V, which is the main method. ωB97M(2) is a double hybrid.", "CCSD(T)": "On restricted Hartree–Fock orbitals, in x2c-TZVPPall, plus MP2's change on going to x2c-QZVPPall with added diffuse functions. Hf to Hg instead have cc-pwCVTZ-PP and cc-pwCVQZ-PP, with core potentials. The valence is correlated, with any shells just under it, and the rest is frozen. It isn't extrapolated to a complete basis.", "thermal_terms": "An ideal gas at 1 bar, of rigid rotors with PBE0-D3(BJ)'s unscaled harmonic vibrations. The entropy of modes under about 100 cm⁻¹ is damped by Grimme's formula. Only one conformer counts, so entropies and free energies of floppy molecules are rough. All the methods share these terms, and the spin–orbit shift.", "charges_and_bond_orders": "Intrinsic charges and spin populations come from the DFT code's own form of intrinsic atomic orbitals, and bond orders are Wiberg–Mayer indices in similar orbitals.", "spin_orbit_coupling": "Only degenerate radicals' first-order lowering is counted, from their PBE0 orbitals, or for a free atom from the DFT code's built-in PBE atom."}, "check_against_measurements": "This kind of step is unchecked, as the check had no such case. On 16 measured enthalpies of reductive elimination (of H2, CH4, SiH4 or a halogen, mostly from groups 13 and 14), ωB97M-V is off by a mean of 11 kJ/mol (3.7%), and passes the marks that were set beforehand.", "check_of_the_search": "Of 139 random reactions that were searched again, with 2.5 times the effort and other random starts, 0 of 263 species and 2 of 32 saddles came out over 4 kJ/mol lower. The largest fall in a barrier was 41 kJ/mol (13%). The reaction enthalpies moved by a mean of 0.1 kJ/mol (0.04%). That leaves out 1 whose repeat hadn't ended.", "doubts": ["Some of these results are doubtful; see the notes after them."], "products_less_reactants": {"enthalpy_at_298_K_kJ_per_mol": {"ωB97M-V": 75.8, "PBE0-D3(BJ)": 84.2, "r²SCAN-D4": 77.1, "ωB97M(2)": 81.1, "CCSD(T)": 78.6}, "agreement": "The 5 values agree on its sign. They span 8 kJ/mol, or 11% of ωB97M-V's.", "its_parts_kJ_per_mol": {"ωB97M-V electronic energy": 92.0, "spin–orbit shift": 0.0, "PBE0-D3(BJ) zero-point energy": -20.5, "heating to 298 K": 4.3}, "PBE0-D3(BJ)_entropy_at_298_K_J_per_mol_K": 159, "ωB97M-V_Gibbs_energy_at_1_bar_kJ_per_mol": {"298 K": 29, "500 K": -3, "700 K": -34}, "D3(BJ)_dispersion's_part_of_PBE0's_value_kJ_per_mol": 12.5}, "barrier": {"path": "One step, in the reactant's spin, in which a hydrogen moves from the ligand's β carbon to the centre, through a four-membered ring. No other mechanism was searched, and one may be faster.", "search": "It's the lowest found in 16 tries with the learned potential OrbMol-v2, refined in PBE0-D3(BJ). Only the potential's own saddle, which lies close by, was followed downhill to both sides.", "check_against_measurements": "This reaction counts as unchecked, as the check had too few cases like it. A check on 9 measured activation energies (of β-hydride elimination from alkyls of B, Al and Ga, and of the decay of SiH4, Si2H6 and GeH4) missed its marks, as only 5 gave a saddle in PBE0. With ωB97M-V added for such saddles, 9 of the same cases give one, and ωB97M-V is off by a mean of 10 kJ/mol (6.3%), and most on Si2H6, whose saddle lies under its products. Its changes between like molecules are 83% off, and too few are clear for a verdict.", "from_the_separate_reactants_to_the_saddle_without_tunnelling": {"enthalpy_at_298_K_kJ_per_mol": {"ωB97M-V": 232.4, "PBE0-D3(BJ)": 208.4, "r²SCAN-D4": 188.0, "ωB97M(2)": 236.4, "CCSD(T)": 227.0}, "agreement": "The 5 values agree on its sign. They span 48 kJ/mol, or 21% of ωB97M-V's.", "its_parts_kJ_per_mol": {"ωB97M-V electronic energy": 250.5, "spin–orbit shift": 0.0, "PBE0-D3(BJ) zero-point energy": -20.2, "heating to 298 K": 2.1}, "PBE0-D3(BJ)_entropy_at_298_K_J_per_mol_K": 22, "ωB97M-V_Gibbs_energy_at_1_bar_kJ_per_mol": {"298 K": 226, "500 K": 223, "700 K": 220}, "D3(BJ)_dispersion's_part_of_PBE0's_value_kJ_per_mol": 2.1}, "saddle_in_PBE0-D3(BJ)": {"imaginary_wavenumber_cm⁻¹": 742, "breaking": [{"bond": "C–H", "length_Å": 1.215, "order": 0.61}, {"bond": "Se–C", "length_Å": 2.947, "order": 0.39}], "forming": [{"bond": "Se–H", "length_Å": 1.912, "order": 0.31}], "moving_hydrogen's_intrinsic_charge_e": 0.2, "centre's_intrinsic_charge_e": -0.49, "atoms_Å": "Se 0.000 0.000 0.000; H 0.546 -0.037 1.370; C -0.471 -0.766 -2.779; C -1.288 0.374 -2.625; C -0.777 1.715 -2.986; C -2.712 0.228 -2.250; H 0.045 -0.898 -1.688; H -0.995 -1.712 -2.899; H 0.396 -0.645 -3.426; H -1.222 2.500 -2.377; H -1.050 1.917 -4.032; H 0.309 1.763 -2.911; H -3.070 1.076 -1.668; H -2.890 -0.695 -1.702; H -3.308 0.190 -3.174"}}, "rates": {"method": "Transition-state theory for this one path, with no tunnelling or recrossing. It's capped where the step or its reverse would outrun the collisions of hard spheres 5 Å across. It's the forward rate alone, in the high-pressure limit, so a small molecule at a reactor's pressure can be far slower, and a surface far faster. The rates aren't checked against measurements, and an error of 10 kJ/mol changes one 8-fold at 300 °C. The methods share their entropies, whose error can be tenfold too, and isn't in the spread.", "200 °C": {"log10_of_the_rate_per_s": {"ωB97M-V": -11.7, "PBE0-D3(BJ)": -9.0, "r²SCAN-D4": -6.7, "ωB97M(2)": -12.1, "CCSD(T)": -11.1}, "spread_across_methods_in_powers_of_ten": 5.3, "in_ωB97M-V": {"set_by": "the saddle", "ΔH_kJ_per_mol": 233, "log10_of_the_prefactor_of_exp(−ΔH/RT)_per_s": 14.0}}, "300 °C": {"log10_of_the_rate_per_s": {"ωB97M-V": -7.2, "PBE0-D3(BJ)": -5.0, "r²SCAN-D4": -3.1, "ωB97M(2)": -7.5, "CCSD(T)": -6.7}, "spread_across_methods_in_powers_of_ten": 4.4, "in_ωB97M-V": {"set_by": "the saddle", "ΔH_kJ_per_mol": 233, "log10_of_the_prefactor_of_exp(−ΔH/RT)_per_s": 14.1}}, "400 °C": {"log10_of_the_rate_per_s": {"ωB97M-V": -4.0, "PBE0-D3(BJ)": -2.1, "r²SCAN-D4": -0.5, "ωB97M(2)": -4.3, "CCSD(T)": -3.6}, "spread_across_methods_in_powers_of_ten": 3.8, "in_ωB97M-V": {"set_by": "the saddle", "ΔH_kJ_per_mol": 233, "log10_of_the_prefactor_of_exp(−ΔH/RT)_per_s": 14.1}}}, "species": [{"species": "SeH(tBu)", "name": "(tert-butyl)hydridoselenium", "formula": "C4H10Se", "spin": "singlet", "starts_relaxed": {"by the learned potential": 24, "by DFT, until clearly higher": 1}, "in_PBE0-D3(BJ)": {"bonds_to_the_centre": [{"ligand": "H", "count": 1, "distances_Å": {"Se–H": 1.467}, "bond_order": 0.98, "relaxed_force_constant_N_per_m": 344, "ligand's_intrinsic_charge_e": 0.06}, {"ligand": "tBu", "count": 1, "distances_Å": {"Se–C": 1.985}, "bond_order": 0.94, "relaxed_force_constant_N_per_m": 210, "ligand's_intrinsic_charge_e": 0.01}], "angles_degrees": {"C–Se–H": [95]}, "centre's_charge_e": {"intrinsic": -0.07, "Bader": 0.12}, "dipole_moment_D": 1.67, "highest_filled_level_eV": -6.39, "orbital_gap_eV": 6.03, "zero_point_energy_kJ_per_mol": 339.4, "entropy_at_298_K_J_per_mol_K": 350, "strongest_harmonic_infrared_bands_[cm⁻¹,km/mol]": [[1188, 55], [3032, 55], [3041, 32], [3113, 34], [3138, 34]], "atoms_Å": "Se 0.000 0.000 0.000; H -0.662 1.160 0.607; C -0.412 -1.001 -2.575; C -0.952 0.146 -1.736; C -0.632 1.483 -2.381; C -2.446 -0.007 -1.513; H -0.619 -1.967 -2.112; H -0.893 -0.989 -3.558; H 0.665 -0.912 -2.727; H -0.988 2.315 -1.772; H -1.125 1.547 -3.358; H 0.441 1.605 -2.530; H -2.839 0.795 -0.885; H -2.680 -0.958 -1.035; H -2.967 0.034 -2.475"}}, {"species": "SeH2", "name": "selenium dihydride", "formula": "H2Se", "spin": "singlet", "starts_relaxed": {"by the learned potential": 8, "by DFT, until clearly higher": 3}, "in_PBE0-D3(BJ)": {"bonds_to_the_centre": [{"ligand": "H", "count": 2, "distances_Å": {"Se–H": 1.464}, "bond_order": 0.99, "relaxed_force_constant_N_per_m": 351, "ligand's_intrinsic_charge_e": 0.09}], "angles_degrees": {"H–Se–H": [91]}, "centre's_charge_e": {"intrinsic": -0.17, "Bader": 0.18}, "dipole_moment_D": 0.64, "highest_filled_level_eV": -7.11, "orbital_gap_eV": 6.62, "zero_point_energy_kJ_per_mol": 35.6, "entropy_at_298_K_J_per_mol_K": 219, "strongest_harmonic_infrared_bands_[cm⁻¹,km/mol]": [[1059, 2], [2441, 8], [2455, 7]], "atoms_Å": "Se 0.000 0.000 0.000; H -1.178 -0.353 -0.796; H -0.634 1.249 0.429"}}, {"species": "Me2C=CH2", "name": "isobutene", "formula": "C4H8", "smiles": "C=C(C)C", "spin": "singlet"}], "notes_on_the_results": {"doubts": ["The DFT code warned of the saddle in ωB97M-V (changed spin), so that method's value is less sure.", "The DFT code warned of the saddle in ωB97M(2) (changed spin), so that method's value is less sure.", "The DFT code warned of the saddle in r²SCAN-D4 (changed spin), so that method's value is less sure."]}, "run_times": ["search over shapes, conformers and spins, with the learned potential OrbMol-v2, 3 runs (3 to 15 atoms): 10 to 46 s each on 4 vCPUs (AMD EPYC, Intel Xeon).", "PBE0-D3(BJ) relaxations and vibrations, in the DFT code, 3 runs (3 to 15 atoms): 16 to 99 s each on 4 vCPUs (AMD EPYC).", "single points in four functionals, with PBE0's charges and bond orders, in the DFT code, 4 runs (3 to 15 atoms): 9 to 253 s each on 4 vCPUs (AMD EPYC).", "CCSD(T) in a triple-zeta basis, and MP2 in a quadruple-zeta one, in the DFT code, 2 runs (15 atoms): 70 to 71 s each on 16 vCPUs (AMD EPYC).", "CCSD(T) in a triple-zeta basis, and MP2 in a quadruple-zeta one, in the DFT code (3 atoms): 4 s on 4 vCPUs (AMD EPYC).", "CCSD(T) in a triple-zeta basis, and MP2 in a quadruple-zeta one, in the DFT code (12 atoms): 16 s on 8 vCPUs (AMD EPYC).", "search for the saddle point, with the learned potential OrbMol-v2 (15 atoms): 156 s on 4 vCPUs (AMD EPYC).", "PBE0-D3(BJ) saddle search and vibrations, in the DFT code (15 atoms): 137 s on 4 vCPUs (AMD EPYC)."]}